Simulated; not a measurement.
{"series": "on amorphous InGaZnO₄ with 6.9 OH per nm²: first a precursor of Zr binds at O–H and loses NMe₂ as HNMe₂; and in this step the grafted group loses NMe₂ as HNMe₂ to another O–H", "what_changes": "the rest of the precursor", "about": "These values are gathered from the members' own records, and the series may have further members that aren't given here. A pair of members is compared in the methods that have both. The methods disagree on it if two put it in opposite orders, each by more than any stated margin, and it's otherwise too close to tell if one is within that margin. Signs are counted likewise. A percentage is null where the mean size is within the margin. Agreement between methods doesn't show that they're right.", "quantities": [{"quantity": "the barrier from the lowest earlier minimum on the surface to the saddle, in eV", "methods_and_checks": ["Plane-wave PAW DFT on slabs in the DFT code, with no zero-point terms. A learned potential proposed the structures, r²SCAN+rVV10 converged them, and any other method is a single point on those. This sort of step missed our check against measurements. Against 4 measured apparent activation energies, of silanes with silica's OH and of water with Al–CH₃, with zero-point terms added, r²SCAN+rVV10 was off by 0.27 eV on average (31% of their mean size), and too low in 2. On the same structures the error was 0.26 eV (30%) in HSE06-D3(BJ), 0.28 eV (33%) in rev-vdW-DF2, 0.48 eV (56%) in RPBE. Of 5 differences over 0.3 eV between those cases, r²SCAN+rVV10 had the right sign in 3, and was off by 0.45 eV (55%) on average. One reference was measured in supercritical CO₂, and one is our slope through two measured rates. No barrier of a metal precursor, or on a nitride, was checked. As a rough test of energies, one molecule's ligand exchanges in r²SCAN+rVV10 released this share of a whole cycle's measured heat, which includes the film's condensation: 72% for Al₂O₃. RPBE has no dispersion term, so can put a state that dispersion binds, as it does a large adsorbed molecule, far too high. The methods' agreement is therefore also counted without it."], "members": [{"member": "Zr(NMe₂)₄", "note": "Its own record lists a doubt. Its step draws two distant sites together, and its energies may be far lower at a closer pair. It lies at whichever site of one amorphous patch its own search chose, so a difference from another member can be that of their sites. Its saddle is very loose, or another motion's.", "r²SCAN+rVV10": 0.03, "HSE06-D3(BJ)": 0.07, "rev-vdW-DF2": 0.03, "RPBE": 0.09}, {"member": "ZrCp(NMe₂)₃", "note": "Its own record lists a doubt. Its step draws two distant sites together, and its energies may be far lower at a closer pair. Its path starts with a bond already parted, so its barrier may be only a later part's. Its largest rise ends at a product far above its lowest. It lies at whichever site of one amorphous patch its own search chose, so a difference from another member can be that of their sites.", "r²SCAN+rVV10": 0.74, "HSE06-D3(BJ)": 0.82, "rev-vdW-DF2": 0.82, "RPBE": 1.32}], "agreement": {"margin": 0.03, "all methods but RPBE": {"on_each_member's_sign": {"agree": 1, "disagree": 0, "too_close_to_tell": 1}, "on_each_pair's_order": {"agree": 1, "disagree": 0}}, "all methods": {"on_each_member's_sign": {"agree": 1, "disagree": 0, "too_close_to_tell": 1}, "on_each_pair's_order": {"agree": 1, "disagree": 0}}, "HSE06-D3(BJ) against r²SCAN+rVV10": {"on_each_member's_sign": {"agree": 1, "disagree": 0, "too_close_to_tell": 1}, "on_each_pair's_order": {"agree": 1, "disagree": 0}, "mean_difference": 0.06, "mean_absolute_difference_as_percent_of_the_mean_size": 15.6, "mean_absolute_difference_in_changes_between_members_as_percent_of_their_mean_size": 5.6}, "rev-vdW-DF2 against r²SCAN+rVV10": {"on_each_member's_sign": {"agree": 1, "disagree": 0, "too_close_to_tell": 1}, "on_each_pair's_order": {"agree": 1, "disagree": 0}, "mean_difference": 0.04, "mean_absolute_difference_as_percent_of_the_mean_size": 10.4, "mean_absolute_difference_in_changes_between_members_as_percent_of_their_mean_size": 11.3}, "RPBE against r²SCAN+rVV10": {"on_each_member's_sign": {"agree": 1, "disagree": 0, "too_close_to_tell": 1}, "on_each_pair's_order": {"agree": 1, "disagree": 0}, "mean_difference": 0.32, "mean_absolute_difference_as_percent_of_the_mean_size": 83.1, "mean_absolute_difference_in_changes_between_members_as_percent_of_their_mean_size": 73.2}}}, {"quantity": "the reaction energy, in eV", "methods_and_checks": ["Plane-wave PAW DFT on slabs in the DFT code, with no zero-point terms. A learned potential proposed the structures, r²SCAN+rVV10 converged them, and any other method is a single point on those. This sort of step missed our check against measurements. Against 4 measured apparent activation energies, of silanes with silica's OH and of water with Al–CH₃, with zero-point terms added, r²SCAN+rVV10 was off by 0.27 eV on average (31% of their mean size), and too low in 2. On the same structures the error was 0.26 eV (30%) in HSE06-D3(BJ), 0.28 eV (33%) in rev-vdW-DF2, 0.48 eV (56%) in RPBE. Of 5 differences over 0.3 eV between those cases, r²SCAN+rVV10 had the right sign in 3, and was off by 0.45 eV (55%) on average. One reference was measured in supercritical CO₂, and one is our slope through two measured rates. No barrier of a metal precursor, or on a nitride, was checked. As a rough test of energies, one molecule's ligand exchanges in r²SCAN+rVV10 released this share of a whole cycle's measured heat, which includes the film's condensation: 72% for Al₂O₃. RPBE has no dispersion term, so can put a state that dispersion binds, as it does a large adsorbed molecule, far too high. The methods' agreement is therefore also counted without it."], "members": [{"member": "Zr(NMe₂)₄", "note": "Its own record lists a doubt. Its step draws two distant sites together, and its energies may be far lower at a closer pair. It lies at whichever site of one amorphous patch its own search chose, so a difference from another member can be that of their sites.", "r²SCAN+rVV10": 0.13, "HSE06-D3(BJ)": 0.06, "rev-vdW-DF2": -0.05, "RPBE": -0.78}, {"member": "ZrCp(NMe₂)₃", "note": "Its own record lists a doubt. Its step draws two distant sites together, and its energies may be far lower at a closer pair. Its path starts with a bond already parted, so its barrier may be only a later part's. Its largest rise ends at a product far above its lowest. It lies at whichever site of one amorphous patch its own search chose, so a difference from another member can be that of their sites.", "r²SCAN+rVV10": 0.9, "HSE06-D3(BJ)": 0.9, "rev-vdW-DF2": 0.83, "RPBE": 0.16}], "agreement": {"margin": 0.03, "all methods but RPBE": {"on_each_member's_sign": {"agree": 1, "disagree": 1}, "on_each_pair's_order": {"agree": 1, "disagree": 0}}, "all methods": {"on_each_member's_sign": {"agree": 1, "disagree": 1}, "on_each_pair's_order": {"agree": 1, "disagree": 0}}, "HSE06-D3(BJ) against r²SCAN+rVV10": {"on_each_member's_sign": {"agree": 2, "disagree": 0}, "on_each_pair's_order": {"agree": 1, "disagree": 0}, "mean_difference": -0.035, "mean_absolute_difference_as_percent_of_the_mean_size": 6.8, "mean_absolute_difference_in_changes_between_members_as_percent_of_their_mean_size": 9.1}, "rev-vdW-DF2 against r²SCAN+rVV10": {"on_each_member's_sign": {"agree": 1, "disagree": 1}, "on_each_pair's_order": {"agree": 1, "disagree": 0}, "mean_difference": -0.125, "mean_absolute_difference_as_percent_of_the_mean_size": 24.3, "mean_absolute_difference_in_changes_between_members_as_percent_of_their_mean_size": 14.3}, "RPBE against r²SCAN+rVV10": {"on_each_member's_sign": {"agree": 1, "disagree": 1}, "on_each_pair's_order": {"agree": 1, "disagree": 0}, "mean_difference": -0.825, "mean_absolute_difference_as_percent_of_the_mean_size": 160.2, "mean_absolute_difference_in_changes_between_members_as_percent_of_their_mean_size": 22.1}}}]}